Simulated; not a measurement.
{"formula": "YbPd", "space_group": "Pm-3m", "property": "Bader charges", "method": {"name": "r²SCAN, with Bader's analysis of the density", "program": "our DFT code", "known_error": "In our tests on over 100 crystals, our DFT code's and VASP's mean charges of an element differed by 0.01 e in the median, and by about 0.3 e at most, in perchlorates, where our DFT code's match a calculation with all the electrons."}, "notes": ["A Bader charge is not an oxidation state: in a salt it's usually smaller, and in an alloy it also counts how the atoms share the space.", "Our own script averages the atoms' charges, and gives any maximum of the density on a bond between two like atoms of a non-metal or metalloid to those atoms.", "Electrons between the atoms, as in an electride, count as an atom's unless the density has a maximum there.", "The values leave out spin–orbit coupling.", "The remaining notes are on the crystal's structure and ground state.", "A real form can lie above another if it is made at high pressure or temperature. DFT can also misrank two forms, as r²SCAN puts rutile above anatase, and hcp Co above bcc.", "r²SCAN binds trivalent Yb too weakly, by about 0.6 eV for each Yb atom beyond its usual error, and divalent YbCl₂ by 0.4, in our tests against measurement. It also puts Yb's filled 4f levels too high, which narrows the gap of a compound of divalent Yb or closes it."], "caution": "The crystal's structure or ground state is in some doubt; see the notes after the results.", "structure": {"cell": {"a": 3.466}, "sites": [["Yb", "1a", 0, 0, 0], ["Pd", "1b", 0.5, 0.5, 0.5]], "relaxed_in": "r²SCAN", "starting_structure": "a measured one from the Crystallography Open Database"}, "values": {"mean_charges_e": {"Yb": 1.36, "Pd": -1.36}, "mean_basin_volumes_Å3": {"Yb": 15.9, "Pd": 25.8}}, "ground_state": {"method": "r²SCAN", "program": "our DFT code", "energy_above_hull_meV_per_atom": 16, "magnetic_order": "antiferromagnetic", "kind_of_order_is_decided_in_this_method": false}, "notes_on_the_results": {"notes": ["The remaining notes are on the crystal's structure and ground state.", "The crystal lies 16 meV per atom above another structure of this formula, one built by analogy with a form of YPd, in space group Cmcm.", "The magnetic order is undecided, since the lowest states are too close to rank with confidence. DFT often gives a metal weak moments that the real one lacks, so this one's may not be real.", "Spin–orbit coupling takes the ground state's density of states at the Fermi level from 2.22 to 4.00 per eV per atom. So large a change may come from a sharp peak, and is then unreliable.", "Spin–orbit coupling takes the ground state's largest spin moment from 0.32 to 0.21 μB."]}, "run_times": {"this_property": ["Our DFT code, r²SCAN single point with Bader charges (4 atoms, 2,662 k-points, spin-polarised): 86 s on 4 vCPUs (AMD EPYC)."]}}